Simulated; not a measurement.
{"formula": "KCuPO4·H2O", "space_group": "P2_1/c", "property": "electric field gradients and quadrupole couplings", "method": {"name": "r²SCAN+U (U = 3 eV on Cu)", "program": "dft", "known_error": "In our tests on 74 crystals, none a known magnet or with a U, 83 quadrupole couplings lay typically 10% from the measured ones, but small ones can be far off, and in four salts with nearly degenerate d orbitals Fe's Mössbauer splittings were mostly 1.6 to 3 times too large."}, "notes": ["The gradients are for atoms at rest. Vzz is the tensor's principal value of largest size. A coupling is the size of eQVzz/h, for the isotope's tabulated quadrupole moment Q (Stone, IAEA, INDC(NDS)-0833, 2021). A site's number counts its element's sites in the structure's order.", "The gradients are those of the magnetic state, whose order, uneven filling of the orbitals or slight distortion can give a site a gradient or an asymmetry that the structure's symmetry forbids. Where it makes a site's atoms differ, the largest is given. An NQR line leaves out the hyperfine field of that order, which would split it.", "Our tests had no ²H. Where water or a CH₃, NH₃ or NH₄ group turns, a measured coupling is an average, and can be far smaller.", "The remaining notes are on the crystal's structure and ground state.", "In our tests on ten oxides and oxychlorides of divalent Cu, the gap in r²SCAN with a U missed measured ones by 0.4 eV on average, and was from 1.0 too narrow to 0.4 too wide.", "r²SCAN+U can choose the wrong magnetic order, or give one to a crystal that really has none."], "caution": "Some of these results are doubtful; see the notes after them.", "values": {"sites": {"K": {"Vzz_1e21_V_per_m2": 1.52, "asymmetry": 0.46, "isotope": "39K", "quadrupole_coupling_size_MHz": 2.21, "highest_NQR_line_MHz": 1.14}, "Cu": {"Vzz_1e21_V_per_m2": -10.7, "asymmetry": 0.31, "Vzz_axis": "at 83° to its shortest bond (to O)", "isotope": "63Cu", "quadrupole_coupling_size_MHz": 57.1, "highest_NQR_line_MHz": 29.0}, "H1": {"Vzz_1e21_V_per_m2": 3.59, "asymmetry": 0.11, "isotope": "2H", "quadrupole_coupling_size_MHz": 0.248, "highest_NQR_line_MHz": 0.193}, "H2": {"Vzz_1e21_V_per_m2": 3.44, "asymmetry": 0.12, "isotope": "2H", "quadrupole_coupling_size_MHz": 0.238, "highest_NQR_line_MHz": 0.185}, "P": {"Vzz_1e21_V_per_m2": -3.07, "asymmetry": 0.91}, "O1": {"Vzz_1e21_V_per_m2": -13.2, "asymmetry": 0.9, "isotope": "17O", "quadrupole_coupling_size_MHz": 8.16, "highest_NQR_line_MHz": 2.19}, "O2": {"Vzz_1e21_V_per_m2": 7.78, "asymmetry": 0.04, "isotope": "17O", "quadrupole_coupling_size_MHz": 4.82, "highest_NQR_line_MHz": 1.44}, "O3": {"Vzz_1e21_V_per_m2": 9.11, "asymmetry": 0.37, "isotope": "17O", "quadrupole_coupling_size_MHz": 5.64, "highest_NQR_line_MHz": 1.65}, "O4": {"Vzz_1e21_V_per_m2": 8.83, "asymmetry": 0.39, "isotope": "17O", "quadrupole_coupling_size_MHz": 5.47, "highest_NQR_line_MHz": 1.59}, "O5": {"Vzz_1e21_V_per_m2": -10.2, "asymmetry": 0.66, "isotope": "17O", "quadrupole_coupling_size_MHz": 6.31, "highest_NQR_line_MHz": 1.77}}}, "structure": {"cell": {"a": 10.51, "b": 6.793, "c": 6.693, "beta": 93.4}, "sites": [["K", "4e", 0.182, 0.0766, 0.4565], ["Cu", "4e", 0.4933, 0.2045, 0.721], ["H", "4e", 0.0884, 0.6202, 0.3362], ["H", "4e", 0.1015, 0.7205, 0.6685], ["P", "4e", 0.323, 0.5316, 0.4968], ["O", "4e", 0.0481, 0.6711, 0.2115], ["O", "4e", 0.1868, 0.5299, 0.5569], ["O", "4e", 0.3367, 0.1165, 0.8244], ["O", "4e", 0.3671, 0.7417, 0.4441], ["O", "4e", 0.417, 0.0348, 0.1788]], "relaxed_in": "r²SCAN+U (U = 3 eV on Cu)", "starting_structure": "a measured one from the Crystallography Open Database"}, "ground_state": {"method": "r²SCAN+U", "program": "dft", "energy_above_hull_meV_per_atom": 0, "magnetic_order": "antiferromagnetic"}, "notes_on_the_results": {"notes": ["By Löwdin's projections, Cu's d orbitals hold 9.27 electrons, and dxy + dx²−y² − (dxz + dyz)/2 − dz² is −0.65, with z along the axis of Vzz. These counts move charge from anions to cations, so they compare only between sites with like neighbours, and to about 0.03 electron. A positive imbalance makes Vzz more positive, but uneven p orbitals, which aren't counted, often outweigh it.", "Where the asymmetry is near 1, Vzz's sign and axis say little.", "The remaining notes are on the crystal's structure and ground state.", "The electrons with a U may settle in several states, and this is the lowest that a search found in this cell."]}, "run_times": {"this_property": ["r²SCAN+U single point with electric field gradients (40 atoms, 90 k-points, spin-polarised): 1.7 min on 16 vCPUs (AMD EPYC).", "r²SCAN+U single point (40 atoms, 90 k-points, spin-polarised): 2.0 min on 16 vCPUs (AMD EPYC).", "Together these used 59 vCPU-minutes."]}}